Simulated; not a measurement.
{"formula": "BaMg2Zn", "space_group": "R3m", "property": "Bader charges", "method": {"name": "r²SCAN, with Bader's analysis of the density", "program": "our DFT code", "known_error": "In our tests on over 100 crystals, our DFT code's and VASP's mean charges of an element differed by 0.01 e in the median, and by about 0.3 e at most, in perchlorates, where our DFT code's match a calculation with all the electrons."}, "notes": ["Sites are numbered by element in the order of the structure's list, and are given only where an element's atoms differ by 0.05 e or more.", "A Bader charge is not an oxidation state: in a salt it's usually smaller, and in an alloy it also counts how the atoms share the space.", "Our own script averages the atoms' charges, and gives any maximum of the density on a bond between two like atoms of a non-metal or metalloid to those atoms.", "Electrons between the atoms, as in an electride, count as an atom's unless the density has a maximum there."], "caution": "The crystal's structure or ground state is in some doubt; see the notes after the results.", "values": {"mean_charges_e": {"Ba": 1.11, "Mg": 0.84, "Zn": -2.8}, "charges_of_unlike_sites_e": {"Mg1": 0.66, "Mg2": 1.03}, "mean_basin_volumes_Å3": {"Ba": 36.1, "Mg": 18.5, "Zn": 52.2}}, "structure": {"cell": {"a": 4.832, "c": 18.59}, "sites": [["Ba", "3a", 0, 0, 0], ["Mg", "3a", 0, 0, 0.1943], ["Mg", "3a", 0, 0, 0.4791], ["Zn", "3a", 0, 0, 0.8094]], "relaxed_in": "r²SCAN", "starting_structure": "a calculated one from the Alexandria database"}, "ground_state": {"method": "r²SCAN", "program": "our DFT code", "energy_above_hull_meV_per_atom": 64, "magnetic_order": "ferromagnetic", "kind_of_order_is_decided_in_this_method": false}, "notes_on_the_results": {"notes": ["The remaining notes are on the crystal's structure and ground state.", "Another structure of this formula, one from OQMD in space group Cmcm, lies 59 meV per atom below the crystal.", "The magnetic order is undecided, since no order with opposed spins was tried. DFT often gives a metal weak moments that the real one lacks, so this one's may not be real."]}, "run_times": {"this_property": ["Our DFT code, r²SCAN single point with Bader charges, 2 runs (4 atoms, 1,936 k-points, spin-polarised): 44 s to 2.1 min each on 16 vCPUs (Intel Xeon)."]}}